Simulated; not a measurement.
{"subject": "A step of wet etching: the Si–Ge bond of Si(OH)₃–Ge(SiH₃)₃, attacked in water by HF₂⁻, with 3 further water molecules", "context": "The cluster is a free molecule that stands for one site of SiGe, with no lattice to hold it. The etchant is met in buffered and dilute HF. Clusters and etchants are crossed systematically, so this needn't be a workable etch, and one step's rate isn't a film's etch rate.", "cluster_smiles": "O[Si:1](O)(O)[Ge:2]([SiH3])([SiH3])[SiH3]", "etchant_smiles": "[F-:3].F", "numbered_atoms": "1 is the centre, 2 leaves it, and 3 or an atom like it attacks. Protons on N, O, S and halogens are free to move, so the names are of the starting forms.", "total_charge": -1, "method": {"search": "A learned potential (OrbMol-v2), with a correction for the solvent that we fitted to DFT, searched at random for the complexes, intermediates and saddles, with protons passing directly or by way of the other molecules. It kept only paths on which the named etchant breaks the named bond, though a water may bind the centre too, and which leave the cluster's other bonds whole. So an attack by another of the molecules, on another bond or on a capping group may be faster. Most of that search ran on a quicker network that we taught to copy the potential, which then refined the lowest. All structures are closed shells, so no path by way of radicals, or of the solid's own electrons and holes, was searched.", "structures_and_vibrations": "B3LYP-D4 in PySCF, in a C-PCM continuum of water with SMD's radii (but at least 2 Å for metals), then converged the lowest candidates, followed each saddle downhill to both its ends by relaxations in short steps, and gave the vibrations, by differences of its forces. Its basis is def2-SVP on H to F, and def2-TZVP on heavier atoms without the main groups' f functions, with diffuse functions on N, chalcogens and halogens. Every structure, vibration and energy here is from DFT or beyond. ", "energies": "Final energies are single points by PySCF, in the def2-TZVPD basis with density fitting, in SMD's continuum of water at 25 °C, with SMD18's radii for Br and I and at least 2 Å for each metal. Elements past Kr have def2's scalar-relativistic core potentials, and there is no other relativity, no spin–orbit coupling and no counterpoise correction. The second continuum is C-PCM, with 1.2 times the van der Waals radii (1.32 Å for H, and at least 2.4 Å for metals) and no surface tensions. The values in a vacuum are on the same structures. There most ions with two or more negative charges don't bind their last electrons, which only the basis holds in. CCSD(T) is a composite estimate of its basis limit in a vacuum, with ωB97M-V's solvation energy added: Hartree–Fock in quadruple zeta, MP2's correlation extrapolated from triple and quadruple zeta (both by PySCF), and Psi4's DLPNO-CCSD(T) less its local MP2 in triple zeta, with its normal cut-offs, but for a tight one on pairs and looser ones on triples. The bases are jun-cc-pV(n+d)Z for H, B to F and Al to Cl, cc-pwCVnZ for the d block, and aug-cc-pwCVnZ less its highest diffuse shell for the heavier p block, with core potentials from Cu on. The d block's outer cores and the heavier p block's d shells are correlated, and other cores are frozen. On 14 small reactions of ours, the local approximation was 0.014 eV (0.6% of their mean size) from canonical CCSD(T) on average, and at most 0.04 eV (3%), and bound every complex a little too weakly.", "charges_and_bond_orders": "Charges, Wiberg's bond orders (both in intrinsic atomic orbitals) and frontier levels are ωB97M-V's in SMD. Atoms are numbered by their lines in that point's own structure, and angles are in degrees.", "free_energies": "A free energy adds to each method's energy the zero-point and thermal terms of a rigid rotor and harmonic oscillator, with Grimme's free-rotor entropy for soft modes, at 1 mol/L. Each state is the lowest arrangement that was found for it, with no symmetry number or entropy of conformers, so values are for one bond. Changes of conformer and of hydrogen bonds, the moves of protons away from an intermediate's centre or within the reactants' and products' complexes, and a metal's uptake of water are all taken to be fast.", "barriers_and_rates": "The barrier is the largest rise in free energy along the path, from the separate reactants, their complex, or any intermediate that is reached before that rise's top. B3LYP-D4, with estimated thermal terms, judges which minima off the path are so reached. But where such a minimum seemed deep enough to raise the barrier, and its way in lay within about 30 kJ/mol of that top, ωB97M-V at 25 °C settles it for all methods. Every method's barrier is along the path that is lowest by ωB97M-V, which needn't be its own lowest. Rates are Eyring's, with no tunnelling or recrossing. The continuum is that of pure water at 25 °C at every temperature, which is a rough stand-in for a hot or concentrated bath, and its own entropy is counted in the energy. Bringing molecules together costs a gas's entropy here, so a barrier from the separate reactants probably grows too fast with temperature, by roughly 15 kJ/mol in 100 K, and these rates give no reliable activation energy."}, "known_errors": "These calculations missed their check against measurements, in every method. On 31 measured rates of molecules in water, ωB97M-V's barriers are 13 kJ/mol (17%) off on average, which is over a hundredfold in rate. It orders 49 of 53 clearly different pairs of molecules' rates rightly, but its differences are about as far off as the measured ones are large. Against 19 etch rates of Si, Ge and their compounds, each taken as one site's barrier, it's 27 kJ/mol (30%) off, and orders only 16 of 21 clear pairs rightly, so it doesn't predict selectivities. Its 22 activation energies are 30 kJ/mol (51%) too low on average. No molecule tested an oxidation, fluoride's attack on Si, or any bond of Si or Ge but Si–O, and nothing tested HfO₂, ZrO₂, a low-k film or any III–V compound but AlN. For bonds of Ge, ωB97M-V rightly makes SiGe slower than Si in TMAH, but with a barrier 40 kJ/mol (46%) too high. That of Ge in H₂O₂ is 57 (83%) too high, which wrongly makes it slower than Si there, though it really etches far faster. In our own tests, three new searches in place of the one, with an earlier and less thorough way of following them up, moved 102 barriers by 4 kJ/mol (6%) on average, 13 of them by over 10, and by at most 26. Converging and vibrating the structures again in a triple-zeta basis on every atom moved 21 smaller cases' barriers by 1.2 kJ/mol (1.4%) on average, and by at most 4. The forces leave out the grid's response. Adding it, on a finer grid, moved 34 structures' free energies by 0.3 kJ/mol on average (0.4% of a typical barrier), and by at most 3.", "separate_reactants": {"about": "The zero of every level is the cluster alone at 1 mol/L, and the etchant together with its waters at 1 mol/L, each in the continuum. The etchant's waters are arranged as in a further search, for forms with fewer hydrogen bonds, whose softer vibrations lower the free energy. ", "cluster": {"centre": "Si2", "centre's_charge": 1.62, "centre's_neighbours": [{"atoms": "Si2–Ge5", "group": "Ge(Si)(Si)(Si), which leaves", "length_ang": 2.378, "bond_order": 0.87, "charge": -0.4}, {"atoms": "Si2–O1", "group": "OH", "length_ang": 1.648, "bond_order": 0.77, "charge": -0.91, "hydrogen_bonds_accepted": 0, "angle_from_the_leaving_atom": 105}, {"atoms": "Si2–O3", "group": "OH", "length_ang": 1.648, "bond_order": 0.75, "charge": -0.91, "hydrogen_bonds_accepted": 0, "angle_from_the_leaving_atom": 114}, {"atoms": "Si2–O4", "group": "OH", "length_ang": 1.648, "bond_order": 0.75, "charge": -0.91, "hydrogen_bonds_accepted": 0, "angle_from_the_leaving_atom": 114}], "highest_filled_eV": -9.529, "lowest_empty_eV": 0.703, "imaginary_modes_counted_as_real_per_cm": ["34i"]}, "etchant_with_its_waters": {"molecules": "HF₂⁻ + 3 H₂O", "highest_filled_eV": -11.33, "imaginary_modes_counted_as_real_per_cm": ["52i"]}}, "mechanism": "associative: the centre takes a new group, and the bond breaks afterwards", "lowest_path_found": [{"point": "the reactants' complex", "molecules": "GeSi₄H₁₂O₃ + HF₂⁻ + 3 H₂O", "free_energy_at_25_C_kJ_per_mol": {"ωB97M-V": 18.8, "PBE0-D3(BJ)": 13.8, "r²SCAN-D4": 7.5, "LC-ωPBE-D3(BJ)": 24.2, "ωB97M-V in C-PCM": 10.7}, "energy_without_thermal_terms_by_ωB97M-V_kJ_per_mol": -61.7, "centre": "Si2", "centre's_charge": 1.58, "centre's_neighbours": [{"atoms": "Si2–Ge5", "group": "Ge(Si)(Si)(Si), which leaves", "length_ang": 2.377, "bond_order": 0.87, "charge": -0.38}, {"atoms": "Si2–O1", "group": "OH", "length_ang": 1.639, "bond_order": 0.78, "charge": -0.94, "hydrogen_bonds_accepted": 0, "angle_from_the_leaving_atom": 107}, {"atoms": "Si2–O3", "group": "OH", "length_ang": 1.644, "bond_order": 0.77, "charge": -0.94, "hydrogen_bonds_accepted": 0, "angle_from_the_leaving_atom": 108}, {"atoms": "Si2–O4", "group": "OH", "length_ang": 1.654, "bond_order": 0.73, "charge": -0.92, "hydrogen_bonds_accepted": 1, "angle_from_the_leaving_atom": 113}]}, {"point": "saddle 1", "what": "Between the two ends of its descents, Si2–F9 forms and H16 moves from O13 to F10.", "unstable_mode_per_cm": "165i", "that_mode_mostly_changes": ["Si2–F9"], "free_energy_at_25_C_kJ_per_mol": {"ωB97M-V": 57.4, "PBE0-D3(BJ)": 58.2, "r²SCAN-D4": 44.9, "LC-ωPBE-D3(BJ)": 65.2, "ωB97M-V in C-PCM": 56.2}, "energy_without_thermal_terms_by_ωB97M-V_kJ_per_mol": -24.6, "centre": "Si2", "centre's_charge": 1.6, "centre's_neighbours": [{"atoms": "Si2–Ge5", "group": "Ge(Si)(Si)(Si), which leaves", "length_ang": 2.384, "bond_order": 0.83, "charge": -0.36}, {"atoms": "Si2–O1", "group": "OH", "length_ang": 1.697, "bond_order": 0.65, "charge": -0.94, "hydrogen_bonds_accepted": 0, "angle_from_the_leaving_atom": 102}, {"atoms": "Si2–O3", "group": "OH", "length_ang": 1.66, "bond_order": 0.73, "charge": -0.9, "hydrogen_bonds_accepted": 1, "angle_from_the_leaving_atom": 118}, {"atoms": "Si2–O4", "group": "OH", "length_ang": 1.665, "bond_order": 0.73, "charge": -0.91, "hydrogen_bonds_accepted": 0, "angle_from_the_leaving_atom": 118}, {"atoms": "Si2–F9", "group": "F", "length_ang": 2.216, "bond_order": 0.21, "charge": -0.68, "hydrogen_bonds_accepted": 1, "angle_from_the_leaving_atom": 80}], "other_changing_bonds": [{"atoms": "F10–H16", "length_ang": 1.163, "bond_order": 0.39}, {"atoms": "O13–H16", "length_ang": 1.186, "bond_order": 0.44}], "other_imaginary_modes_counted_as_real_per_cm": ["10i"]}, {"point": "intermediate 1", "what": "an adduct", "molecules": "GeSi₄H₁₂O₃F⁻ + HF + 3 H₂O", "free_energy_at_25_C_kJ_per_mol": {"ωB97M-V": 33.1, "PBE0-D3(BJ)": 34.8, "r²SCAN-D4": 25.1, "LC-ωPBE-D3(BJ)": 40.1, "ωB97M-V in C-PCM": 29.6}, "energy_without_thermal_terms_by_ωB97M-V_kJ_per_mol": -52.6, "centre": "Si2", "centre's_charge": 1.63, "centre's_neighbours": [{"atoms": "Si2–Ge5", "group": "Ge(Si)(Si)(Si), which leaves", "length_ang": 2.409, "bond_order": 0.81, "charge": -0.39}, {"atoms": "Si2–O1", "group": "OH", "length_ang": 1.791, "bond_order": 0.51, "charge": -0.82, "hydrogen_bonds_accepted": 1, "angle_from_the_leaving_atom": 93}, {"atoms": "Si2–O3", "group": "OH", "length_ang": 1.695, "bond_order": 0.68, "charge": -0.88, "hydrogen_bonds_accepted": 1, "angle_from_the_leaving_atom": 121}, {"atoms": "Si2–O4", "group": "OH", "length_ang": 1.685, "bond_order": 0.7, "charge": -0.88, "hydrogen_bonds_accepted": 1, "angle_from_the_leaving_atom": 120}, {"atoms": "Si2–F10", "group": "F", "length_ang": 1.761, "bond_order": 0.46, "charge": -0.66, "hydrogen_bonds_accepted": 0, "angle_from_the_leaving_atom": 88}]}, {"point": "saddle 2", "what": "Between the two ends of its descents, Si2–Ge5 breaks.", "unstable_mode_per_cm": "63i", "that_mode_mostly_changes": ["Si2–Ge5"], "free_energy_at_25_C_kJ_per_mol": {"ωB97M-V": 32.7, "PBE0-D3(BJ)": 31.1, "r²SCAN-D4": 22.4, "LC-ωPBE-D3(BJ)": 54.5, "ωB97M-V in C-PCM": 30.2}, "energy_without_thermal_terms_by_ωB97M-V_kJ_per_mol": -48.0, "note": "By ωB97M-V, with the thermal terms, it lies under a neighbouring minimum, and so is no barrier from that side.", "centre": "Si2", "centre's_charge": 1.85, "centre's_neighbours": [{"atoms": "Si2–Ge5", "group": "Ge(Si)(Si)(Si), which leaves", "length_ang": 2.934, "bond_order": 0.36, "charge": -0.58}, {"atoms": "Si2–O1", "group": "OH", "length_ang": 1.649, "bond_order": 0.75, "charge": -0.9, "hydrogen_bonds_accepted": 0, "angle_from_the_leaving_atom": 87}, {"atoms": "Si2–O3", "group": "OH", "length_ang": 1.663, "bond_order": 0.71, "charge": -0.87, "hydrogen_bonds_accepted": 1, "angle_from_the_leaving_atom": 86}, {"atoms": "Si2–O4", "group": "OH", "length_ang": 1.664, "bond_order": 0.7, "charge": -0.87, "hydrogen_bonds_accepted": 1, "angle_from_the_leaving_atom": 86}, {"atoms": "Si2–F9", "group": "F", "length_ang": 1.66, "bond_order": 0.53, "charge": -0.6, "hydrogen_bonds_accepted": 1, "angle_from_the_leaving_atom": 179}]}, {"point": "intermediate 2", "what": "an intermediate with the bond broken and a new group on the centre", "molecules": "SiH₃O₃F + GeSi₃H₉⁻ + HF + 3 H₂O", "free_energy_at_25_C_kJ_per_mol": {"ωB97M-V": -6.3, "PBE0-D3(BJ)": -10.5, "r²SCAN-D4": -21.8, "LC-ωPBE-D3(BJ)": 21.1, "ωB97M-V in C-PCM": -9.8}, "energy_without_thermal_terms_by_ωB97M-V_kJ_per_mol": -85.8, "centre": "Si2", "centre's_charge": 1.99, "centre's_neighbours": [{"atoms": "Si2–Ge5", "group": "Ge(Si)(Si)(Si), which leaves", "length_ang": 4.218, "bond_order": 0, "charge": -0.59}, {"atoms": "Si2–O1", "group": "OH", "length_ang": 1.632, "bond_order": 0.75, "charge": -0.9, "hydrogen_bonds_accepted": 1, "angle_from_the_leaving_atom": 45}, {"atoms": "Si2–O3", "group": "OH", "length_ang": 1.617, "bond_order": 0.79, "charge": -0.94, "hydrogen_bonds_accepted": 0, "angle_from_the_leaving_atom": 149}, {"atoms": "Si2–O4", "group": "OH", "length_ang": 1.619, "bond_order": 0.79, "charge": -0.93, "hydrogen_bonds_accepted": 0, "angle_from_the_leaving_atom": 72}, {"atoms": "Si2–F9", "group": "F", "length_ang": 1.611, "bond_order": 0.61, "charge": -0.59, "hydrogen_bonds_accepted": 0, "angle_from_the_leaving_atom": 102}]}, {"point": "saddle 3", "what": "Between the two ends of its descents, H14 moves from O1 to Ge5.", "unstable_mode_per_cm": "1273i", "that_mode_mostly_changes": ["O1–H14", "Ge5–H14"], "free_energy_at_25_C_kJ_per_mol": {"ωB97M-V": 22.6, "PBE0-D3(BJ)": 14.3, "r²SCAN-D4": -5.4, "LC-ωPBE-D3(BJ)": 39.2, "ωB97M-V in C-PCM": 21.4}, "energy_without_thermal_terms_by_ωB97M-V_kJ_per_mol": -46.4, "centre": "Si2", "centre's_charge": 1.95, "centre's_neighbours": [{"atoms": "Si2–Ge5", "group": "GeH(Si)(Si)(Si), which leaves", "length_ang": 4.079, "bond_order": 0, "charge": -0.4}, {"atoms": "Si2–O1", "group": "O", "length_ang": 1.598, "bond_order": 0.88, "charge": -1.01, "hydrogen_bonds_accepted": 2, "angle_from_the_leaving_atom": 42}, {"atoms": "Si2–O3", "group": "OH", "length_ang": 1.636, "bond_order": 0.76, "charge": -0.94, "hydrogen_bonds_accepted": 0, "angle_from_the_leaving_atom": 147}, {"atoms": "Si2–O4", "group": "OH", "length_ang": 1.638, "bond_order": 0.74, "charge": -0.94, "hydrogen_bonds_accepted": 0, "angle_from_the_leaving_atom": 73}, {"atoms": "Si2–F9", "group": "F", "length_ang": 1.623, "bond_order": 0.59, "charge": -0.61, "hydrogen_bonds_accepted": 0, "angle_from_the_leaving_atom": 109}], "other_changing_bonds": [{"atoms": "O1–H14", "length_ang": 1.326, "bond_order": 0.32}, {"atoms": "Ge5–H14", "length_ang": 1.767, "bond_order": 0.6}]}, {"point": "the products' complex", "molecules": "SiH₃O₃F + GeSi₃H₁₀ + F⁻ + 3 H₂O", "free_energy_at_25_C_kJ_per_mol": {"ωB97M-V": -78.3, "PBE0-D3(BJ)": -64.7, "r²SCAN-D4": -84.7, "LC-ωPBE-D3(BJ)": -65.1, "ωB97M-V in C-PCM": -79.6}, "energy_without_thermal_terms_by_ωB97M-V_kJ_per_mol": -158.2, "centre": "Si2", "centre's_charge": 1.98, "centre's_neighbours": [{"atoms": "Si2–Ge5", "group": "GeH(Si)(Si)(Si), which leaves", "length_ang": 4.29, "bond_order": 0, "charge": -0.13}, {"atoms": "Si2–O1", "group": "OH", "length_ang": 1.624, "bond_order": 0.77, "charge": -0.94, "hydrogen_bonds_accepted": 0}, {"atoms": "Si2–O3", "group": "OH", "length_ang": 1.625, "bond_order": 0.77, "charge": -0.95, "hydrogen_bonds_accepted": 0}, {"atoms": "Si2–O4", "group": "OH", "length_ang": 1.618, "bond_order": 0.8, "charge": -0.96, "hydrogen_bonds_accepted": 0}, {"atoms": "Si2–F9", "group": "F", "length_ang": 1.618, "bond_order": 0.6, "charge": -0.6, "hydrogen_bonds_accepted": 0}], "imaginary_modes_counted_as_real_per_cm": ["8i"]}], "barrier": {"at_25_C_kJ_per_mol": {"ωB97M-V": 57.4, "PBE0-D3(BJ)": 58.2, "r²SCAN-D4": 44.9, "LC-ωPBE-D3(BJ)": 65.2, "ωB97M-V in C-PCM": 56.2}, "range_over_the_methods_kJ_per_mol": 20.3, "that_range_as_percent_of_ωB97M-V's_barrier": 35, "by_ωB97M-V_it_runs": "from the separate reactants to saddle 1", "its_parts_by_ωB97M-V_kJ_per_mol": {"energy_in_a_vacuum": -100.6, "the_continuum": 76.0, "zero_point_energy": 13.3, "thermal_enthalpy": -9.6, "minus_T_times_entropy": 78.2}, "the_same_rise_by_the_structures'_B3LYP-D4_kJ_per_mol": 62.3}, "rates": [{"celsius": 25, "barrier_by_ωB97M-V_kJ_per_mol": 57.4, "log10_of_the_rate_per_second_with_1_mol_per_L_of_etchant": {"ωB97M-V": 2.7, "PBE0-D3(BJ)": 2.6, "r²SCAN-D4": 4.9, "LC-ωPBE-D3(BJ)": 1.4, "ωB97M-V in C-PCM": 2.9}, "log10_of_the_dilute_rate_constant_from_the_separate_reactants_by_ωB97M-V_L_per_mol_s": 2.7}, {"celsius": 80, "barrier_by_ωB97M-V_kJ_per_mol": 70.9, "log10_of_the_rate_per_second_with_1_mol_per_L_of_etchant": {"ωB97M-V": 2.4, "PBE0-D3(BJ)": 2.3, "r²SCAN-D4": 4.2, "LC-ωPBE-D3(BJ)": 1.2, "ωB97M-V in C-PCM": 2.6}}], "net_reaction": {"about": "That bond's reaction with the neutral reagent, between separate molecules in the continuum with no explicit water, each at 1 mol/L but for water, which is pure. Against eight measured equilibria, ωB97M-V's net reactions are 28 kJ/mol (109%) too favourable for the four in which HF replaces a borate's OH, and 6 (47%) off on average for the rest. Against the NBS tables (Wagman et al., J. Phys. Chem. Ref. Data 11, Suppl. 2, 1982), ωB97M-V in SMD hydrates a lone HF 14 kJ/mol (43%) too weakly, and a water 4 kJ/mol (16%) too strongly, which by itself makes the side with HF too high.", "smiles": "F + O[Si](O)(O)[Ge]([SiH3])([SiH3])[SiH3] >> O[Si](O)(O)F + [SiH3][GeH]([SiH3])[SiH3]", "free_energy_at_25_C_kJ_per_mol": {"ωB97M-V": -133.4, "PBE0-D3(BJ)": -116.8, "r²SCAN-D4": -133.9, "LC-ωPBE-D3(BJ)": -120.8, "CCSD(T)": -132.8, "ωB97M-V in C-PCM": -135.0}, "energy_without_thermal_terms_by_ωB97M-V_kJ_per_mol": -118.1}, "other_saddles_or_held_points": {"about": "These are the structures' own B3LYP-D4 energies, with no thermal terms, above the reactants' complex. None is on the paths above.", "list": [{"between": ["intermediate 1", "an adduct"], "is_a_saddle": true, "energy_kJ_per_mol": 41.9, "changing_bonds_ang": ["O–H 1.25", "F–H 1.28", "O–H 1.17", "O–H 1.10"]}, {"between": ["the reactants' complex", "an adduct"], "is_a_saddle": true, "energy_kJ_per_mol": 63.0, "changing_bonds_ang": ["O–H 1.43", "Si–F 2.48", "F–H 1.01"]}]}, "starts_in_the_search": 8346, "series": ["Si(OH)₃ bound to a larger piece of Si or SiGe, in which what changes is the group that leaves", "Si(OH)₃–Ge(SiH₃)₃ with each etchant"], "structures_ang": {"the separate cluster": ["O 0.688 -0.786 2.591", "Si 1.306 -0.841 1.064", "O 1.676 -2.378 0.600", "O 2.798 -0.146 0.975", "Ge -0.322 0.211 -0.314", "Si -2.354 -1.042 -0.226", "Si -0.700 2.427 0.498", "Si 0.509 0.283 -2.552", "H 1.200 -1.163 3.326", "H 0.960 -3.030 0.549", "H 2.882 0.796 1.188", "H -2.115 -2.440 -0.671", "H -2.881 -1.069 1.163", "H -3.380 -0.432 -1.111", "H -1.266 2.380 1.871", "H -1.651 3.151 -0.385", "H 0.579 3.183 0.537", "H 0.765 -1.093 -3.050", "H 1.781 1.051 -2.602", "H -0.475 0.938 -3.451"], "the reactants' complex": ["O -1.730 1.453 0.123", "Si -0.512 0.372 -0.061", "O -0.524 -0.365 -1.530", "O 0.903 1.209 0.123", "Ge -0.828 -1.311 1.588", "Si 1.101 -2.714 1.710", "Si -1.190 -0.271 3.706", "Si -2.730 -2.632 1.008", "F 2.922 -0.168 -3.211", "F 0.828 0.739 -3.510", "O -1.674 3.572 -1.561", "O 3.127 -0.142 -0.513", "O 0.958 3.037 -2.081", "H -1.765 2.239 -0.489", "H -0.049 0.056 -2.293", "H 1.750 0.719 -0.074", "H 2.273 -1.950 2.212", "H 0.856 -3.853 2.634", "H 1.434 -3.262 0.370", "H -0.053 0.627 4.040", "H -1.316 -1.284 4.786", "H -2.435 0.541 3.678", "H -2.990 -3.675 2.036", "H -3.940 -1.775 0.897", "H -2.513 -3.308 -0.298", "H 1.952 0.252 -3.372", "H -0.733 3.462 -1.854", "H -2.207 3.412 -2.355", "H 3.943 0.316 -0.262", "H 3.134 -0.162 -1.498", "H 1.074 2.574 -1.226", "H 0.934 2.293 -2.725"], "saddle 1": ["O -0.928 -2.586 0.990", "Si -0.233 -1.312 0.111", "O -1.595 -0.727 -0.636", "O 0.764 -2.317 -0.766", "Ge 0.762 0.003 1.831", "Si 2.899 -0.972 2.274", "Si 1.142 2.284 1.257", "Si -0.475 -0.106 3.875", "F 0.839 0.184 -1.123", "F -1.000 2.204 -3.788", "O -2.042 1.857 -1.349", "O -1.744 -1.693 -3.233", "O 0.173 0.188 -3.519", "H -1.716 -2.352 1.500", "H -1.627 0.225 -0.914", "H -0.408 1.208 -3.685", "H 2.756 -2.398 2.675", "H 3.622 -0.263 3.365", "H 3.752 -0.923 1.056", "H 2.324 2.438 0.370", "H 1.393 3.099 2.480", "H -0.037 2.883 0.576", "H -0.572 -1.507 4.369", "H -1.861 0.405 3.691", "H 0.168 0.710 4.941", "H -1.561 2.442 -0.745", "H 1.354 -1.804 -1.338", "H -1.681 2.066 -2.245", "H -2.591 -1.466 -3.646", "H -1.841 -1.437 -2.285", "H -0.517 -0.531 -3.548", "H 0.483 0.198 -2.539"], "intermediate 1": ["O 1.432 0.577 0.572", "Si 0.633 0.420 -1.024", "O 0.182 2.053 -0.973", "O 2.128 0.009 -1.685", "Ge -0.862 -1.311 -0.269", "Si 0.010 -2.656 1.503", "Si -2.961 -0.418 0.446", "Si -1.376 -2.763 -2.094", "F 3.160 2.116 1.038", "F -0.110 0.282 -2.614", "O 4.547 1.329 -1.199", "O -0.132 1.147 2.729", "O -1.190 3.102 1.153", "H 0.822 0.694 1.344", "H -0.287 2.334 -1.773", "H 2.360 1.406 0.798", "H 0.130 -1.888 2.771", "H 1.362 -3.171 1.154", "H -0.863 -3.833 1.771", "H -3.418 0.647 -0.489", "H -2.870 0.177 1.806", "H -4.016 -1.468 0.485", "H -2.280 -2.100 -3.073", "H -0.141 -3.170 -2.820", "H -2.053 -4.008 -1.635", "H 2.072 -0.171 -2.635", "H 4.255 1.734 -0.357", "H 3.748 0.819 -1.456", "H -0.795 0.479 2.958", "H -0.633 1.863 2.265", "H -2.134 3.020 0.948", "H -0.722 2.750 0.355"], "saddle 2": ["O -0.701 -1.305 2.247", "Si 0.294 -0.910 0.993", "O 1.500 0.217 1.191", "O -0.080 -1.384 -0.558", "Ge -1.491 1.367 0.511", "Si -3.805 0.942 0.026", "Si -0.918 2.780 -1.347", "Si -1.720 3.015 2.245", "F 1.322 -2.190 1.241", "F 2.820 -3.958 -2.268", "O 2.150 -1.663 -2.183", "O 1.524 -4.762 0.075", "O 3.693 -0.208 -0.503", "H -1.451 -0.710 2.390", "H 1.226 1.144 1.125", "H -0.734 -0.837 -1.019", "H -4.640 2.154 -0.239", "H -3.960 0.067 -1.174", "H -4.475 0.221 1.150", "H -0.883 2.010 -2.626", "H -1.836 3.935 -1.589", "H 0.446 3.367 -1.186", "H -0.400 3.606 2.617", "H -2.609 4.170 1.916", "H -2.272 2.416 3.497", "H 2.541 -2.954 -2.232", "H 2.786 -1.128 -1.635", "H 1.302 -1.613 -1.680", "H 1.409 -3.891 0.495", "H 1.992 -4.560 -0.759", "H 3.979 0.645 -0.866", "H 2.989 0.015 0.147"], "intermediate 2": ["O 1.193 -0.362 1.876", "Si -0.105 -0.508 2.854", "O -0.053 -1.926 3.629", "O -1.499 -0.160 2.109", "Ge 0.804 1.795 -0.562", "Si 2.060 3.605 -1.545", "Si 0.436 0.639 -2.648", "Si -1.324 2.934 -0.604", "F 0.006 0.589 4.029", "F -0.756 -4.082 2.327", "O -2.032 -1.262 -0.297", "O 1.955 -2.352 0.084", "O -0.462 -3.445 0.081", "H 1.159 0.372 1.187", "H -0.315 -2.761 3.160", "H -1.699 -0.534 1.213", "H 2.310 4.716 -0.574", "H 1.452 4.267 -2.743", "H 3.421 3.171 -1.993", "H 1.586 -0.237 -3.037", "H 0.146 1.464 -3.864", "H -0.730 -0.303 -2.566", "H -2.466 1.995 -0.380", "H -1.676 3.677 -1.857", "H -1.438 3.951 0.488", "H 1.776 -1.640 0.740", "H -1.699 -0.776 -1.073", "H -2.976 -1.407 -0.469", "H 2.167 -1.884 -0.739", "H -1.076 -2.687 -0.098", "H 0.462 -3.059 0.014", "H -0.625 -3.794 1.257"], "saddle 3": ["O 1.160 -0.195 1.724", "Si -0.011 -0.394 2.792", "O 0.019 -1.834 3.568", "O -1.498 -0.028 2.210", "Ge 0.569 1.620 -0.707", "Si 2.159 3.321 -1.275", "Si 0.372 0.403 -2.763", "Si -1.491 2.843 -0.638", "F 0.153 0.651 4.023", "F -0.551 -4.025 2.152", "O -2.182 -1.224 -0.163", "O 2.037 -2.084 0.070", "O -0.341 -3.235 -0.063", "H 0.908 0.621 0.709", "H -0.180 -2.656 3.061", "H -1.757 -0.407 1.337", "H 2.324 4.313 -0.173", "H 1.797 4.104 -2.494", "H 3.513 2.748 -1.532", "H 1.548 -0.488 -2.986", "H 0.247 1.254 -3.983", "H -0.829 -0.486 -2.753", "H -2.669 1.928 -0.594", "H -1.705 3.748 -1.806", "H -1.577 3.703 0.579", "H 1.766 -1.363 0.708", "H -2.114 -0.680 -0.966", "H -3.093 -1.558 -0.160", "H 2.325 -1.621 -0.731", "H -1.002 -2.504 -0.166", "H 0.564 -2.800 -0.104", "H -0.463 -3.678 1.123"], "the products' complex": ["O 0.932 -2.041 1.799", "Si 0.462 -0.839 2.784", "O 1.034 0.614 2.334", "O -1.126 -0.827 3.091", "Ge 0.736 0.268 -1.352", "Si 1.318 2.584 -1.300", "Si 2.686 -1.079 -1.055", "Si -0.322 -0.259 -3.429", "F 1.198 -1.159 4.188", "F -2.682 -1.240 1.163", "O -0.789 2.434 1.662", "O -0.971 -2.880 0.108", "O -2.746 1.182 0.229", "H 0.281 -2.376 1.121", "H -0.273 -0.025 -0.233", "H -1.782 -0.992 2.333", "H 0.110 3.440 -1.424", "H 2.222 2.889 -2.442", "H 2.027 2.933 -0.043", "H 3.412 -0.719 0.188", "H 2.343 -2.524 -1.021", "H 3.602 -0.852 -2.206", "H 0.605 -0.016 -4.566", "H -1.535 0.579 -3.628", "H -0.733 -1.688 -3.457", "H -1.227 2.784 2.452", "H -1.512 1.992 1.142", "H 0.363 1.311 2.082", "H -1.692 -2.263 0.422", "H -0.783 -2.610 -0.804", "H -2.421 1.143 -0.683", "H -2.735 0.234 0.546"]}, "run_times": ["search by a learned potential (OrbMol-v2) plus a model of solvation (32 atoms): 769 s on 32 vCPUs (AMD EPYC).", "convergence of saddles, with the descents to their ends, by B3LYP-D4 in C-PCM water, in PySCF, 5 runs (32 atoms): 392 to 1,843 s each on 16 vCPUs (AMD EPYC).", "relaxation of the lowest candidates by B3LYP-D4 in C-PCM water, in PySCF, 4 runs (32 atoms): 508 to 799 s each on 16 vCPUs (AMD EPYC).", "vibrations by B3LYP-D4 in C-PCM water, in PySCF, 7 runs (32 atoms): 1,119 to 1,372 s each on 32 vCPUs (AMD EPYC, Intel Xeon).", "def2-TZVPD single points in PySCF, in four functionals in SMD water, and in ωB97M-V also in C-PCM and a vacuum, 10 runs (32 atoms): 899 to 1,939 s each on 8 vCPUs (AMD EPYC, Intel Xeon).", "search by a learned potential (OrbMol-v2) plus a model of solvation, 3 runs (12 to 20 atoms): 23 to 333 s each on 16 vCPUs (AMD EPYC).", "relaxation of the lowest candidates by B3LYP-D4 in C-PCM water, in PySCF (20 atoms): 352 s on 8 vCPUs (Intel Xeon).", "vibrations by B3LYP-D4 in C-PCM water, in PySCF, 2 runs (14 to 20 atoms): 105 to 428 s each on 16 vCPUs (AMD EPYC).", "relaxation of the lowest candidates by B3LYP-D4 in C-PCM water, in PySCF, 4 runs (2 to 14 atoms): 12 to 105 s each on 4 vCPUs (AMD EPYC).", "vibrations by B3LYP-D4 in C-PCM water, in PySCF, 3 runs (2 to 12 atoms): 7 to 189 s each on 4 vCPUs (AMD EPYC).", "search by a learned potential (OrbMol-v2) plus a model of solvation, 2 runs (2 to 8 atoms): 11 to 142 s each on 4 vCPUs (AMD EPYC).", "def2-TZVPD single points in PySCF, in four functionals in SMD water, and in ωB97M-V also in C-PCM and a vacuum, 5 runs (2 to 20 atoms): 11 to 483 s each on 4 vCPUs (AMD EPYC, Intel Xeon)."]}